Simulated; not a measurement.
{"defect": "a dangling bond on Si, backed by three O", "passivant": "F", "place": "3.6 Å into the amorphous SiO₂ from interface 2, strained Si₀.₇₅Ge₀.₂₅(001) under SiO₂", "stack": "SiO₂ on strained Si₀.₇₅Ge₀.₂₅(001)", "series": ["one dangling bond's passivants (at H113, a dangling bond on Si, backed by three O) in a stack of SiO₂ on strained Si₀.₇₅Ge₀.₂₅(001), by the passivant", "F on the dangling bonds in a stack of SiO₂ on strained Si₀.₇₅Ge₀.₂₅(001)", "F, at the dangling bond that H113 leaves in a stack of SiO₂ on Si(001) (model 3), and in stacks of the same bonding, by the channel's share of Ge"], "model": "The clean cell has 208 atoms and is 10.9 × 10.9 Å in the plane. It repeats 18 Å of Si₀.₇₅Ge₀.₂₅ and 12 Å of amorphous SiO₂, with no vacuum. In the plane the Si₀.₇₅Ge₀.₂₅ has r²SCAN's lattice constant of Si (a = 5.444 Å). The alloy is ordered, but its atoms that bond to the film's anions are all Si, and so are those that bear H. Its band edges are those of a 16-atom cell of another order, which in r²SCAN lay within 0.06 eV (about 10% of the gap) of the mean of six random 64-atom ones. The film is one small, fully bonded network of about 2.2 g/cm³, which stands in for the glass. The channel's atoms with one, two and three bonds to O number 2, 5 and 2 at interface 1, and 2, 5 and 0 at interface 2. The cell has the bonds of a model of SiO₂ on Si(001). That is one of 48 networks that were annealed by switching bonds under a model of springs, with six H atoms on chosen sorts of site. The learned potential PET-MAD relaxed the lowest, and r²SCAN chose among eight for a low energy, a clean gap, a small field in the channel and a usual density. The cell was aged until 47 anneals and pushes with PET-MAD proposed nothing that r²SCAN put 0.01 eV lower. r²SCAN then relaxed its atoms and its period. A real interface has many local structures, and this is only one. The disorder of so small a cell leaves a built-in field of about 0.5 V/nm in the film, in HSE06, which shifts its levels with depth. The alloy's order has two planes of pure Si and two of half Ge in turn, which a trend with depth will follow. The three planes beside interface 2 have no Ge.", "method": "Plane-wave PAW DFT in our DFT code, with waves that fade out about a cutoff of 510 eV and end at 561, the one k-point (¼, ¼, ¼) and 0.01 eV of Gaussian smearing. The meta-GGA r²SCAN and the screened hybrid HSE06 each relaxed all the atoms, at a fixed lattice. The learned potential PET-MAD, which knows no charge, relaxed 12 starts of the bare defect and 40 with the passivant, and proposed their forms. Rough neutral single points, and then the relaxed states' orbitals, suggested which charges could be stable with the Fermi level between about -1.6 and 2.5 eV on HSE06's scale below. No charge past ±4 was tried, nor past ±2 in a cell that differs from the clean one only by an O atom or an added H. r²SCAN relaxed the likeliest forms, and any that were built by rule, with the charge +1, 0 or −1 when bare and 0 with the passivant. In each charge that the passivated one held, it also relaxed any new form among the lowest two that another learned potential found from those forms and 32 or more distortions. For the passivated defect that search had two rounds, whose starts and forms are counted together, repeats included. The second had more and other distortions, and handed up to twice as many forms to r²SCAN. HSE06 relaxed the lowest of them, and further starts. Each charge's lowest state was then solved again with a free spin and a search for lower electronic states. A charge counts only if it stays at the defect, and its periodic images are removed by this study's own solution of Komsa and Pasquarello's model for layered dielectrics. The single points are only of the charges that HSE06 holds. So small a cell can't show a shallow level. A layer's band edges are calculated apart, in the same functional on a k-mesh, and lined up by the potential at its inner atoms. They are the bulk material's, and lack a thin layer's confinement, though a monolayer's are those of the lone sheet. A crystal's have r²SCAN's shift from spin–orbit coupling, which nothing else has, and a glass's lie in the tails of its bands. No energy has vibrations or temperature.", "known_errors": "Against 10 measured activation energies of H₂'s reaction with dangling bonds and of the H's loss, with zero-point terms, HSE06 was 0.35 eV off on average (16% of their size). That missed our marks, but beat predicting no change between like cases. The others' mean misses were: HISS 0.36 eV (17%), r²SCAN 0.39 eV (18%). At the Si and Ge of a channel, its barriers counted from H₂ in the gas were on average 0.33 eV too low (21%), and its energies to free an H atom 0.48 eV too high (18%). Some of the measured barriers count from H₂ dissolved in the oxide, which could move that first error by 0.1 eV (6%) either way. Those are all in Si, SiGe, SiC or SiO₂, and no other material's, passivant's or step's energy was checked. r²SCAN's anharmonic X–H stretches were on average 2.6% from 12 measured ones, some of them on free surfaces. That failed our check, as it did no better between like cases than predicting no change. Against 10 measured levels of dangling bonds at Si and SiC under SiO₂, HSE06 was 0.58 eV off on average (28% of the gap). That failed our check, as it did no better between like cases than predicting no change. On Si its +1/0 levels were on average 0.31 eV too low (28%), and its 0/−1 levels 0.13 eV too high (12%). On SiC those of a C adatom over a second-layer C, which may not be the measured centre, were 2.01 eV too high (62%). Against 46 measured levels of main-group defects in bulk crystals, placed in the middle of such stacks' channels, HSE06 gave a value for 43, and was 0.13 eV off on average (7% of the gap). That missed our marks, but beat predicting no change between like cases. Against 24 measured levels of transition metals placed likewise, HSE06 was 0.18 eV off on average (13% of the gap). That passed our check. Against 9 measured levels in insulators, which are less surely assigned, HSE06 gave a value for 7, and was 0.54 eV off on average (8% of the insulator's calculated gap), mostly too low. That missed our marks, but beat predicting no change between like cases. Against 36 measured valence offsets at insulators, HSE06 was 0.73 eV off on average (36% of their size), mostly too low. That missed our marks, but beat predicting no change between like cases. HSE06's isotropic hyperfine couplings were a median of 22% from 9 measured ones. That missed our marks, but beat predicting no change between like cases. A 4×4 k-mesh moved r²SCAN's formation energies of seven defects by up to 0.03 eV (about 1%) in a stack on Si that is 12 Å wide, and a Si vacancy's by 0.18 eV (about 5%) in one of 11 Å. The search for forms had one round unless the method says two, and it can miss a lower one, above all in a glass. After one round, a harder search put some charge over 0.1 eV lower in r²SCAN in 18 of 70 random defects, by 0.55 eV on average (19% of those formation energies) and up to 1.3. After two, a third round did so in 8 of 50 others, by 0.47 eV on average (23% of those formation energies) and up to 1.0. A state with fewer than two unpaired electrons had our DFT code's light search for lower electronic states, and its standard one lowered none of 180 such states. In 139 defects, VASP's r²SCAN levels on the same structures differed by 0.02 eV on average (0.8% of the first layer's HSE06 gap). In 73 cases drawn at random, a wider search from another seed found a passivated form over 0.1 eV lower in r²SCAN for 21, by up to 3.44 eV (74% of its binding energy). In 69 cases, VASP's r²SCAN binding energy on the same structures differed by 0.03 eV on average (0.5%).", "notes": ["The stack was built round an H atom at this site, so a larger passivant may have less room than one that was there as the insulator grew.", "In each charge the search preferred forms in which the passivant stays as a cap on that atom. One with other bonds can be lower.", "The lone interstitial: In HSE06's charge −1 it brings the new bond Si136–F209.", "Bare: In r²SCAN the search found a lower electronic state for charge −1, whose energy is given without a relaxation of its own.", "Bare: In charge 0 the atoms ended in different forms in HSE06 and r²SCAN, so part of their difference is one of structure.", "Bare: The defect may have further levels in its own layer's wider gap, since a charge whose orbital lies in the bands of Si₀.₇₅Ge₀.₂₅ can't be kept on it here.", "Bare: At a level outside the gap of Si₀.₇₅Ge₀.₂₅, one of the two charges would in time give its carrier to those bands. It stays at the defect here, since this thin cell's gap is wider or its own atoms hold it.", "With the passivant: No other charge was run, as no form had an orbital at the defect that could take one in that range. This cell can't show a shallow level.", "With the passivant: The defect may have further levels in its own layer's wider gap, since a charge whose orbital lies in the bands of Si₀.₇₅Ge₀.₂₅ can't be kept on it here."], "conventions": "Edges, levels and orbitals count from each functional's own valence edge of Si₀.₇₅Ge₀.₂₅, where that layer comes nearest to the bare defect, though a lone interstitial inside that layer counts from the edge at its own place. A built-in field makes that edge vary with depth, which moves any energy that changes the charge. A binding energy is what it takes to remove the passivant, and a reaction energy is negative where passivation gives energy off. An energy at an edge or at mid-gap has the Fermi level there in Si₀.₇₅Ge₀.₂₅, and each defect in its lowest held charge. Atoms keep their numbers in the clean stack, added ones follow those, and z runs across the layers. Each near atom is at its periodic image nearest the defect, so a bond may cross the cell's edge. An IAO charge is an atom's charge in our DFT code's intrinsic atomic orbitals.", "band_edges_eV": {"HSE06": {"Si₀.₇₅Ge₀.₂₅": {"valence": 0.0, "conduction": 0.91}, "amorphous SiO₂": {"valence": -4.18, "conduction": 3.29}}, "HISS": {"Si₀.₇₅Ge₀.₂₅": {"valence": 0.0, "conduction": 1.17}, "amorphous SiO₂": {"valence": -4.69, "conduction": 3.85}}, "TASK": {"Si₀.₇₅Ge₀.₂₅": {"valence": 0.0, "conduction": 0.84}, "amorphous SiO₂": {"valence": -3.93, "conduction": 4.56}}, "r²SCAN": {"Si₀.₇₅Ge₀.₂₅": {"valence": 0.0, "conduction": 0.57}, "amorphous SiO₂": {"valence": -3.56, "conduction": 2.8}}, "G₀W₀ from HSE06, in the bulk crystal, on HSE06's scale, with no like correction to the defect's levels": {"known_error": "G₀W₀'s edges aren't shown to be better than the hybrids'. It has no vertex terms or vibrations, its gap of Si is 1.41 eV, or 26% over the 1.12 measured at room temperature, and a start from r²SCAN made seven crystals' gaps 6 to 15% narrower.", "Si₀.₇₅Ge₀.₂₅": {"valence": -0.55, "conduction": 0.63}}}, "binding_energy_eV": {"against a free F atom": {"with both in charge 0": {"HSE06": 6.94, "HISS": 7.09, "r²SCAN": 7.04}, "at the valence edge": {"HSE06": 6.94, "HISS": 7.09, "r²SCAN": 7.04}, "at mid-gap": {"HSE06": 6.94, "HISS": 7.09, "r²SCAN": 7.04}, "at the conduction edge": {"HSE06": 6.94, "HISS": 7.09, "r²SCAN": 7.04}}, "against interstitial F, as found at one place 5.3 Å into the amorphous SiO₂": {"at the valence edge, where HSE06 gives that the charge −1": {"HSE06": 4.29, "r²SCAN": 3.86}, "at mid-gap, where HSE06 gives that the charge −1": {"HSE06": 3.83, "r²SCAN": 3.58}, "at the conduction edge, where HSE06 gives that the charge −1": {"HSE06": 3.38, "r²SCAN": 3.29}}}, "reaction_energy_at_mid-gap_eV": {"exchanging atoms with F₂ molecules": {"HSE06": -6.17, "HISS": -6.44, "r²SCAN": -6.18}, "from HF, giving off 1/2 H₂": {"HSE06": -3.26, "HISS": -3.4, "r²SCAN": -3.36}}, "effect on the gap of Si₀.₇₅Ge₀.₂₅": {"bare, it is neutral across the gap; with the passivant, it is neutral across the gap": ["HSE06", "r²SCAN"], "bare, it has a deep level in the gap; with the passivant, it is neutral across the gap": ["HISS"]}, "lowest_held_charges_as_the_Fermi_level_rises_through_that_gap": {"bare": {"HSE06": ["0"], "HISS": ["+1", "0"], "TASK": ["0"], "r²SCAN": ["0"]}, "passivated": {"HSE06": ["0"], "HISS": ["0"], "r²SCAN": ["0"]}}, "charge_transition_levels_eV": {"bare": {"+1/0": {"HSE06": -0.17, "HISS": 0.01, "TASK": -0.55, "r²SCAN": -0.5}}, "passivated": "No deep level was found."}, "agreement_of_the_functionals": {"spread_of_the_binding_energy_at_mid-gap": "0.15 eV, or 2% of HSE06's binding energy", "all_give_the_reaction_with_the_elements_one_sign": true, "all_give_one_effect_on_the_gap": false}, "bare_at_mid-gap_in_HSE06": [{"charge": "0", "net_spin_moment_mu_B": 1, "atoms": [{"atom": "Si112", "bonds_angstrom": {"O195": 1.62, "O199": 1.626, "O151": 1.645}, "bond_angles_degrees": [105.6, 109.5, 112.3], "iao_charge": 1.4, "iao_charge_in_the_clean_stack": 1.59}], "largest_move_of_a_host_atom_angstrom": {"within 5 Å": 0.03, "beyond": 0.02}, "hirshfeld_spins": {"Si112": 0.7}, "hyperfine_couplings_MHz": [{"atom": "Si112", "isotope": "Si-29", "isotropic": -1169.2, "principal_values": [-1281.8, -1113.0, -1112.7]}, {"atom": "O199", "isotope": "O-17", "isotropic": -85.6, "principal_values": [-107.8, -75.2, -73.7]}, {"atom": "O195", "isotope": "O-17", "isotropic": -77.5, "principal_values": [-96.7, -68.5, -67.4]}, {"atom": "O151", "isotope": "O-17", "isotropic": -61.4, "principal_values": [-86.2, -49.5, -48.4]}], "localised_orbitals": [{"eV": -1.12, "spin": "up", "filling": 1.0, "share_on_the_near_atoms": 0.53, "largest_shares": {"Si112": 0.35, "O151": 0.06}}, {"eV": -1.08, "spin": "up", "filling": 1.0, "share_on_the_near_atoms": 0.4, "largest_shares": {"Si112": 0.26, "O151": 0.04, "O199": 0.04}}], "included_correction_for_periodic_images_eV": 0.0}], "passivated_in_HSE06": [{"charge": "0", "net_spin_moment_mu_B": 0, "atoms": [{"atom": "F209", "bonds_angstrom": {"Si112": 1.576}, "iao_charge": -0.55}, {"atom": "Si112", "bonds_angstrom": {"F209": 1.576, "O195": 1.599, "O199": 1.606, "O151": 1.621}, "bond_angles_degrees": [107.2, 107.7, 108.2, 108.6, 111.2, 113.7], "iao_charge": 1.92, "iao_charge_in_the_clean_stack": 1.59}], "new_bonds_angstrom": {"Si112–F209": 1.58}, "largest_move_of_a_host_atom_angstrom": {"within 5 Å": 0.05, "beyond": 0.01}, "included_correction_for_periodic_images_eV": 0.0, "near_atoms_angstrom": {"F209": [0.37, 0.63, -0.29], "Si112": [-0.37, -0.63, 0.29], "O199": [-1.41, -0.1, 1.39], "O195": [-1.12, -1.39, -0.9], "O151": [0.75, -1.64, 0.89], "Si130": [2.06, -2.39, 0.28], "O143": [2.96, -1.23, -0.42], "Si129": [-2.36, 0.73, 2.42], "Si121": [-1.83, -1.96, -2.22], "O178": [0.62, 3.49, 1.22], "O164": [1.56, -3.48, -0.81], "O145": [-1.72, -0.87, -3.4], "O162": [-1.73, 3.54, 0.02], "O202": [2.88, 2.3, 1.62], "O189": [-3.03, 2.02, 1.71], "O154": [-1.51, 1.2, 3.7], "Si142": [-0.46, 4.42, 0.47], "O176": [-3.35, -2.28, -1.88], "O160": [-1.1, -3.32, 3.15]}}], "run_times": ["r²SCAN relaxation in our DFT code, 23 runs (207 to 209 atoms): 37 to 282 s each on 16 vCPUs (AMD EPYC, Intel Xeon).", "search of the defect's forms with the learned potential PET-MAD, 5 runs (207 to 209 atoms): 115 to 485 s each on 16 vCPUs (AMD EPYC).", "r²SCAN single point with a search for lower states in our DFT code, 5 runs (207 to 209 atoms): 97 to 563 s each on 16 vCPUs (AMD EPYC).", "r²SCAN rough single points on the proposed forms in our DFT code, 8 runs (207 to 209 atoms): 17 to 121 s each on 16 vCPUs (AMD EPYC, Intel Xeon 6975P-C).", "HSE06 relaxation in our DFT code, 4 runs (207 to 208 atoms): 168 to 451 s each on 16 vCPUs (AMD EPYC).", "HSE06 single point with a search for lower states in our DFT code, 2 runs (208 atoms): 29 to 34 s each on one H100.", "HSE06 relaxation in our DFT code, 2 runs (207 to 209 atoms): 14 to 29 s each on one H200.", "HSE06 single point with a search for lower states in our DFT code, 4 runs (207 to 209 atoms): 29 to 36 s each on one H200.", "HISS single point with a search for lower states in our DFT code, 4 runs (207 to 208 atoms): 42 to 62 s each on one H200.", "TASK single point with a search for lower states in our DFT code, 4 runs (207 to 208 atoms): 91 to 146 s each on 16 vCPUs (AMD EPYC).", "r²SCAN relaxation in our DFT code, 2 runs (208 atoms): 10 to 13 s each on one H100.", "relaxations with a learned potential, and not DFT, 4 runs (208 to 209 atoms): 4 to 11 s each on one shared H100.", "r²SCAN single point with a search for lower states in our DFT code (208 atoms): 10 s on one H100.", "HSE06 relaxation in our DFT code (208 atoms): 13 s on one H100.", "HISS single point with a search for lower states in our DFT code (208 atoms): 44 s on one H100."]}